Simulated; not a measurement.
{"formula": "BaSrSn2Se4", "space_group": "P2/m", "property": "dielectric response", "method": {"name": "r²SCAN perturbation theory for the field, and r²SCAN+rVV10 finite displacements for the vibrations, at 0 K", "program": "dft", "known_error": "In our tests against measurements, in r²SCAN, electronic permittivities of main-group and closed-shell compounds were typically 4% too high (65 crystals)."}, "notes": ["In our tests on crystals that have gaps under 1.5 eV and no Pb or Bi, the electronic permittivity was up to 40% off.", "The indices and the reflectance, at normal incidence, hold well below the gap and above the vibrations, and the polarisability is by Clausius and Mossotti's relation. A single permittivity is a mean over directions, and the single index and the reflectance follow from the mean electronic permittivity. The principal indices are listed lowest first, and the birefringence is their spread.", "Tensors have x along a and y in the plane of a and b, and a Born tensor is that of the atom at its site's listed position, with a row for each direction of the field. An element's sites are numbered in the structure's order.", "The listed frequencies are harmonic, at Γ and transverse, with each degenerate set given once, and a negative one is imaginary. Stability away from Γ wasn't calculated.", "The values leave out spin–orbit coupling.", "The remaining notes are on the crystal's structure and ground state.", "The gap in r²SCAN+rVV10 is typically 20 to 30% too narrow, by our tests."], "caution": "Some of these results are doubtful; see the notes after them.", "values": {"static_permittivity": null, "electronic_permittivity": 8.42, "ionic_permittivity": null, "refractive_index": 2.9, "principal_refractive_indices": [2.733, 2.977, 2.987], "birefringence": 0.254, "reflectance_below_the_gap": 0.238, "electronic_polarisability_Å3_per_formula_unit": 41.3, "static_permittivity_tensor": null, "electronic_permittivity_tensor": [[8.92, 0, 0.01], [0, 8.86, 0], [0.01, 0, 7.47]], "born_charges_e": [{"site": "Ba", "mean": 2.6, "tensor": [[2.24, 0, 0.01], [0, 2.2, 0], [0.02, 0, 3.37]]}, {"site": "Sr", "mean": 2.6, "tensor": [[2.24, 0, -0.01], [0, 2.27, 0], [-0.01, 0, 3.28]]}, {"site": "Sn1", "mean": 3.81, "tensor": [[4.58, 0, 0.07], [0, 4.41, 0], [0.04, 0, 2.44]]}, {"site": "Sn2", "mean": 3.89, "tensor": [[4.45, 0, -0.06], [0, 4.62, 0], [-0.04, 0, 2.58]]}, {"site": "Se1", "mean": -3.22, "tensor": [[-3.41, 0, 0.03], [0, -3.34, 0], [0.06, 0, -2.91]]}, {"site": "Se2", "mean": -3.23, "tensor": [[-3.35, 0, -0.03], [0, -3.41, 0], [-0.07, 0, -2.92]]}], "infrared_active_frequencies_cm-1": [-30, -12, 34, 42, 53, 54, 83, 104, 113, 117, 119, 120, 123, 139, 146], "permittivity_that_each_adds": null, "other_optical_frequencies_cm-1": [104, 107, 126, 128, 136, 150], "highest_polar_longitudinal_frequency_cm-1": 183}, "structure": {"cell": {"a": 7.642, "b": 4.406, "c": 7.652, "beta": 109.38}, "sites": [["Ba", "1a", 0, 0, 0], ["Sr", "1e", 0.5, 0.5, 0], ["Sn", "1f", 0, 0.5, 0.5], ["Sn", "1g", 0.5, 0, 0.5], ["Se", "2m", 0.2537, 0, 0.74], ["Se", "2n", 0.2622, 0.5, 0.2644]], "relaxed_in": "r²SCAN+rVV10", "starting_structure": "a calculated one from the Alexandria database"}, "ground_state": {"method": "r²SCAN+rVV10", "program": "dft", "energy_above_hull_meV_per_atom": 104, "magnetic_order": "none"}, "notes_on_the_results": {"notes": ["The least direct gap is only 1.25 eV in r²SCAN+rVV10, whose gaps are usually too narrow, so the electronic permittivity and the figures that grow with it may be too large. In our tests r²SCAN's ε∞ was 7% above measurement in GaAs, but 29% in Cu₂O, whose band edge has d states.", "The static permittivity is too unsure to count as a result. A vibration at Γ is imaginary, at 30i cm⁻¹, so in r²SCAN+rVV10 the crystal would distort, unless zero-point motion or heat holds it. The ions' response holds only at a minimum. Moving the atoms along the vibration at 30i cm⁻¹ would lower the space group to Pm. From the electrons and the real vibrations alone, the static permittivity would be 50.8 along b, and from 18.6 to 90.0 in the plane of a and c, with a mean of 53.1. That leaves out a polar vibration that came out imaginary or at zero, so a real crystal's value may be far higher for a field along that vibration's dipole.", "The lowest optical vibration's kinetic energy is 49% Sn and 36% Se, and the highest one's 100% Se.", "By site, the lowest vibration's kinetic energy is 33% Sn1, 25% Se2, 16% Sn2 and 12% Se1.", "The structure's symmetry forbids piezoelectricity."]}, "run_times": {"this_property": ["r²SCAN+rVV10 finite-difference Γ-point phonons with their ground state (8 atoms, 96 k-points): 2.4 min on 16 vCPUs (Intel Xeon).", "r²SCAN DFPT permittivity and Born charges with their ground state (8 atoms, 96 k-points, further k-points of its own for the field's response): 42 s on 16 vCPUs (Intel Xeon).", "Together these used 50 vCPU-minutes."]}}